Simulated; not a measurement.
{"formula": "Ge4Te3Se", "space_group": "R3m", "property": "Bader charges", "method": {"name": "r²SCAN+rVV10, with Bader's analysis of the density", "program": "our DFT code", "known_error": "In our tests on over 100 crystals, our DFT code's and VASP's mean charges of an element differed by 0.01 e in the median, and by about 0.3 e at most, in perchlorates, where our DFT code's match a calculation with all the electrons."}, "notes": ["Sites are numbered by element in the order of the structure's list, and are given only where an element's atoms differ by 0.05 e or more.", "A Bader charge is not an oxidation state: in a salt it's usually smaller, and in an alloy it also counts how the atoms share the space.", "Our own script averages the atoms' charges, and gives any maximum of the density on a bond between two like atoms of a non-metal or metalloid to those atoms.", "The values leave out spin–orbit coupling.", "The remaining notes are on the crystal's structure and ground state.", "The ground state's two gaps alone don't show whether spin–orbit coupling has inverted the bands."], "caution": "The crystal's structure or ground state is in some doubt; see the notes after the results.", "values": {"mean_charges_e": {"Ge": 0.47, "Te": -0.4, "Se": -0.67}, "charges_of_unlike_sites_e": {"Ge1": 0.39, "Ge2": 0.5}, "mean_basin_volumes_Å3": {"Ge": 20.7, "Te": 33.1, "Se": 29.1}}, "structure": {"cell": {"a": 8.236, "c": 10.785}, "sites": [["Ge", "3a", 0, 0, 0], ["Ge", "9b", 0.1575, 0.8425, 0.3335], ["Te", "9b", 0.1664, 0.8336, 0.802], ["Se", "3a", 0, 0, 0.4559]], "relaxed_in": "r²SCAN+rVV10", "starting_structure": "an ordered model of a disordered alloy, made by putting other elements into a structure from the Materials Project or the Crystallography Open Database and relaxing it with the learned potential PET-OMat"}, "ground_state": {"method": "r²SCAN+rVV10", "program": "our DFT code", "energy_above_hull_meV_per_atom": 47, "magnetic_order": "none"}, "notes_on_the_results": {"notes": ["The remaining notes are on the crystal's structure and ground state.", "In r²SCAN+rVV10, a gap as narrow as this crystal's is often half the real one, or less."]}, "run_times": {"this_property": ["Our DFT code, r²SCAN+rVV10 single point with Bader charges (8 atoms, 196 k-points): 18 s on 4 vCPUs (AMD EPYC)."]}}